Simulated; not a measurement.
{"formula": "Ta8Au", "space_group": "I4/mmm", "property": "plasma frequency and Fermi velocity", "method": {"name": "r²SCAN", "program": "The DFT code and BoltzTraP2 26.3.1", "known_error": "In our tests on 28 metals, its plasma frequencies missed the measured ones by 13% in the median and were mostly too high, most of all in the magnets Fe and FeSn, at 1.7 and 2.6 times the measured."}, "notes": ["BoltzTraP2 interpolated the bands from 828 irreducible k-points. The sums over the Fermi surface are at 300 K, without spin–orbit coupling. The plasma frequency is Drude's, unscreened. All electrons are taken to have one mean free path λ, which isn't calculated. Correlations that make electrons heavier are left out."], "structure": {"cell": {"a": 9.666, "c": 3.445}, "sites": [["Ta", "8h", 0.3315, 0.3315, 0], ["Ta", "8i", 0.3322, 0, 0], ["Au", "2a", 0, 0, 0]], "relaxed_in": "r²SCAN", "starting_structure": "a calculated one from the Alexandria database"}, "values": {"plasma_frequency_eV": 4.54, "rms_fermi_velocity_1e5_m_per_s": 4.63, "resistivity_times_mean_free_path_1e-16_ohm_m2": 11.6, "lowest_plasma_frequency_eV": 3.77, "highest_plasma_frequency_eV": 5.77, "resistivity_times_mean_free_path_along_best_axis_1e-16_ohm_m2": 7.03, "resistivity_times_mean_free_path_along_worst_axis_1e-16_ohm_m2": 17.2}, "ground_state": {"method": "r²SCAN", "program": "dft", "energy_above_hull_meV_per_atom": 0, "magnetic_order": "none"}, "notes_on_the_results": {"notes": ["The plasma frequency is 3.77 eV in the ab plane and 5.77 along c, with a root mean square of 4.54.", "The resistivity times λ is 17.2 × 10⁻¹⁶ Ω m² in the ab plane and 7.03 along c, with a harmonic mean of 11.6."]}, "run_times": {"this_property": ["r²SCAN single point with band energies (9 atoms, 375 k-points, bands at 78 k-points): 18 s on 4 vCPUs (AMD EPYC).", "r²SCAN single point with band energies, 6 runs (9 atoms, 375 k-points): from 8 s (bands at 134 k-points) to 18 s (bands at 828 k-points) on 16 vCPUs (AMD EPYC), summing to 68 s.", "BoltzTraP2, band interpolation and Boltzmann transport, 4 runs (9 atoms, 9 bands): from 5 s (357 irreducible k-points) to 9 s (828 irreducible k-points) on 4 vCPUs (AMD EPYC), summing to 28 s.", "Together these used 21 vCPU-minutes."]}}